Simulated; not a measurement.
{"formula": "MgZn7O8", "space_group": "P3m1", "property": "self-trapping of a carrier as a small polaron", "of": {"carrier": "hole"}, "method": {"name": "r²SCAN supercell at one k-point, searched from several distortions in PBEsol, with the carrier's self-interaction avoided by taking its energy from an orbital of the distorted, neutral cell and its forces from a run with a twentieth of it", "program": "VASP 6.6.1, with our DFT code for the permittivities", "known_error": "In 34 cases in oxides and halides, of which only three were free holes, it agreed with measurement on whether a carrier traps itself."}, "notes": ["Only a few of the crystal's bonds and sites were distorted, so a trap elsewhere isn't ruled out.", "The remaining notes are on the crystal's structure and ground state.", "The gap of an oxide of Zn, Cd, In or tetravalent Sn in r²SCAN is often half the real one."], "structure": {"cell": {"a": 6.478, "c": 5.199}, "sites": [["Mg", "1a", 0, 0, 0], ["Zn", "1b", "1/3", "2/3", 0.4987], ["Zn", "3d", 0.5007, 0.4993, 0.998], ["Zn", "3d", 0.8332, 0.1668, 0.5005], ["O", "1a", 0, 0, 0.3792], ["O", "1b", "1/3", "2/3", 0.8799], ["O", "3d", 0.5001, 0.4999, 0.3796], ["O", "3d", 0.8342, 0.1658, 0.8809]], "relaxed_in": "r²SCAN", "starting_structure": "a calculated one from the Materials Project"}, "values": {"trapping_energy_eV": 0.0}, "ground_state": {"method": "r²SCAN", "program": "our DFT code", "energy_above_hull_meV_per_atom": 12, "magnetic_order": "none"}, "notes_on_the_results": {"notes": ["The supercell has 96 atoms, and its images lie 10.4 Å apart. In that cell, at one mean-value k-point, away from Γ, VASP relaxed four starting distortions with PBEsol, in which none bound the hole, and then the likeliest of them with r²SCAN. In r²SCAN, at that k-point, the undistorted cell's highest filled orbital is 64% on O and 36% on Zn, counting only what lies within spheres about the atoms.", "No self-trapped hole was found. From the likeliest starting structure it spread too far to count as localised in both functionals, even when the forces that it exerts on the atoms were artificially increased. So the trapping energy is given as 0. A large polaron, wider than the cell, isn't ruled out.", "A starting distortion around a single atom was calculated for O and Zn, and for no other element. A lower state may have been missed, since the starting structures covered two of the four sites of O and two of the three sites of Zn. The valence-band top is mixed with Zn's 3d levels, which r²SCAN puts too high. That favours a free hole, so a hole that would trap itself may have been missed."]}, "run_times": {"this_property": ["Our DFT code, r²SCAN single point (16 atoms, 60 k-points): 10 s on 4 vCPUs (Intel Xeon 6975P-C).", "Our DFT code, r²SCAN DFPT Γ-point phonons, permittivity and Born charges with their ground state (16 atoms, 150 k-points, further k-points of its own for the field's response): 1.8 min on 16 vCPUs (Intel Xeon).", "pydefect, finite-size charge corrections: 2 s on 4 vCPUs (Intel Xeon)."]}}